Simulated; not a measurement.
{"formula": "Cu2MnSbO4", "space_group": "P-3m1", "property": "magnetic ground state among collinear orders", "method": {"name": "r²SCAN+U (U = 1.7 eV on Mn)", "program": "dft", "known_error": "On oxides and halides with a U in our tests, it told rightly whether a magnet has a net moment or is an antiferromagnet in 158 of 184, missed measured ordered moments by 0.3 μB on average, and gave an order to 10 of 11 that really have none. Its competing phases and elements may have used any of our builds. Put on one zero, their energies agreed within 0.13 meV per atom in nine of ten, but about one magnetic run in fifty ended in another state."}, "notes": ["The moments are spins alone, and a site's is that within a sphere whose radius is about 0.4 of its atom's shortest bond.", "A label such as O1 counts that element's sites, in the structure's order.", "The values with spin–orbit coupling rest on a further run, with no atom moved and the spins started along c. All the others leave it out.", "The polarisation is averaged over about 0.1 eV.", "Moments that are too large can reverse the polarisation's sign, as they do in iron."], "caution": "Some of these results are doubtful; see the notes after them.", "structure": {"cell": {"a": 3.323, "c": 11.58}, "sites": [["Cu", "2d", "1/3", "2/3", 0.2339], ["Mn", "1a", 0, 0, 0], ["Sb", "1b", 0, 0, 0.5], ["O", "2d", "1/3", "2/3", 0.0796], ["O", "2d", "1/3", "2/3", 0.392]], "relaxed_in": "r²SCAN+U (U = 1.7 eV on Mn)", "starting_structure": "a calculated one from the Alexandria database"}, "values": {"magnetic_order": "ferromagnetic", "kind_of_order_is_decided_in_this_method": false, "net_moment_μB_per_formula_unit": 4.01, "magnetisation_T": 0.42, "site_moments_μB": {"Cu": -0.07, "Mn": 3.89, "O1": -0.1}, "spin_polarisation_at_fermi_level_percent": 78, "with_spin_orbit": {"sizes_of_spin_moments_μB": {"Mn": 3.89}, "net_spin_moment_μB_per_formula_unit": 4.0}, "without_it_on_the_same_k_points": {"sizes_of_spin_moments_μB": {"Mn": 3.89}, "net_spin_moment_μB_per_formula_unit": 4.0}, "list_of_orders": [{"order": "parallel spins", "energy_meV_per_magnetic_atom": 0}, {"order": "spins opposed in none of the Mn–Mn pairs at 3.32 Å, none at 5.76 Å and all at 11.58 Å", "energy_meV_per_magnetic_atom": 2.0}, {"order": "spins opposed in 1/3 of the Mn–Mn pairs at 3.32 Å, 2/3 at 5.76 Å and none at 11.58 Å", "energy_meV_per_magnetic_atom": 88}, {"order": "spins opposed in 2/3 of the Mn–Mn pairs at 3.32 Å, 1/3 at 5.76 Å and none at 11.58 Å", "energy_meV_per_magnetic_atom": 152}]}, "ground_state": {"method": "r²SCAN+U", "program": "dft", "energy_above_hull_meV_per_atom": 335}, "notes_on_the_results": {"notes": ["By their coarse meshes of k-points, the list's energies can be several meV off.", "In a separate calculation of its elastic constants at 0 K, a strain lowered the structure's energy, so it came out mechanically unstable. These values are for it undistorted.", "The magnetic order is undecided, since the lowest states are too close to rank with confidence. One of them has opposed spins and no net moment, and the values are for another.", "This is the lowest state found from 12 collinear starts. The list's distances and energies, per Mn, are from rougher runs with fewer k-points, on the structure relaxed from parallel spins. With the full k-points, and relaxed only where that promised a gain, the best other state lies 1.9 meV per Mn higher. The list leaves out further states, from +155 up.", "The Mn ions lie on a symmetry axis and, by a rough count from the net moment, may have their d level partly filled. Uniform strains that split it led to no clearly lower state, but no run started from a Jahn–Teller distortion that alternates from ion to ion. So r²SCAN+U could have missed a gap that needs such a distortion, or an order of the orbitals or charges.", "The electrons with a U may settle in several states, and this is the lowest that a search found in this cell.", "The minority spin has a gap of 0.82 eV, with the Fermi level within 0.05 eV of its lower edge.", "The crystal comes out as a metal with its U, which suits insulators: a U favours moments, and an order of charges or orbitals that would open a gap can be missed."]}}